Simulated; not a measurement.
{"formula": "Cs5Re2N6", "space_group": "C2/c", "property": "electric field gradients and quadrupole couplings", "method": {"name": "r²SCAN+rVV10", "program": "dft", "known_error": "In our tests on 74 crystals, none a known magnet or with a U, 83 quadrupole couplings lay typically 10% from the measured ones, but small ones can be far off, and in four salts with nearly degenerate d orbitals Fe's Mössbauer splittings were mostly 1.6 to 3 times too large."}, "notes": ["The gradients are for atoms at rest. Vzz is the tensor's principal value of largest size. A coupling is the size of eQVzz/h, for the isotope's tabulated quadrupole moment Q (Stone, IAEA, INDC(NDS)-0833, 2021). A site's number counts its element's sites in the structure's order. The gradients are calculated with harder PAW data than usual, which can change the gradients at elements other than Re by about a tenth.", "Spin–orbit coupling is left out, which can move the gradients at and beside Re. In our tests it moved some heavy elements' by next to nothing, and Bi's in Bi₂Se₃ by over half.", "The gradients are those of the magnetic state, whose order, uneven filling of the orbitals or slight distortion can give a site a gradient or an asymmetry that the structure's symmetry forbids. Where it makes a site's atoms differ, the largest is given. An NQR line leaves out the hyperfine field of that order, which would split it.", "The remaining notes are on the crystal's structure and ground state.", "r²SCAN+rVV10 can choose the wrong magnetic order, or give one to a crystal that really has none."], "caution": "The crystal's structure or ground state is in some doubt; see the notes after the results.", "values": {"sites": {"Cs1": {"Vzz_1e21_V_per_m2": -16.6, "asymmetry": 0.24, "isotope": "133Cs", "quadrupole_coupling_size_MHz": 1.38, "highest_NQR_line_MHz": 0.293}, "Cs2": {"Vzz_1e21_V_per_m2": -8.96, "asymmetry": 0.7, "isotope": "133Cs", "quadrupole_coupling_size_MHz": 0.743, "highest_NQR_line_MHz": 0.151}, "Cs3": {"Vzz_1e21_V_per_m2": 12.1, "asymmetry": 0.74, "isotope": "133Cs", "quadrupole_coupling_size_MHz": 1.0, "highest_NQR_line_MHz": 0.202}, "Re": {"Vzz_1e21_V_per_m2": 21.8, "asymmetry": 0.54, "Vzz_axis": "at 87° to its shortest bond (to N)", "isotope": "187Re", "quadrupole_coupling_size_MHz": 1022, "highest_NQR_line_MHz": 292}, "N1": {"Vzz_1e21_V_per_m2": 4.38, "asymmetry": 0.51, "isotope": "14N", "quadrupole_coupling_size_MHz": 2.17, "highest_NQR_line_MHz": 1.9}, "N2": {"Vzz_1e21_V_per_m2": 4.49, "asymmetry": 0.46, "isotope": "14N", "quadrupole_coupling_size_MHz": 2.22, "highest_NQR_line_MHz": 1.92}, "N3": {"Vzz_1e21_V_per_m2": 3.6, "asymmetry": 0.4, "isotope": "14N", "quadrupole_coupling_size_MHz": 1.78, "highest_NQR_line_MHz": 1.51}}}, "structure": {"cell": {"a": 11.991, "b": 6.611, "c": 16.515, "beta": 99.47}, "sites": [["Cs", "4e", 0, -0.0213, 0.25], ["Cs", "8f", 0.0606, 0.2371, 0.9779], ["Cs", "8f", 0.1637, 0.5799, 0.6956], ["Re", "8f", 0.2237, 0.3251, 0.4215], ["N", "8f", 0.0853, 0.3404, 0.3649], ["N", "8f", 0.1754, 0.0835, 0.6365], ["N", "8f", 0.262, 0.0596, 0.469]], "relaxed_in": "r²SCAN+rVV10", "starting_structure": "a guess, made by putting other elements into another crystal's structure, and relaxing or resizing it with learned potentials"}, "ground_state": {"method": "r²SCAN+rVV10", "program": "dft", "energy_above_hull_meV_per_atom": 41, "magnetic_order": "ferromagnetic", "kind_of_order_is_decided_in_this_method": false}, "notes_on_the_results": {"notes": ["By Löwdin's projections, Re's d orbitals hold 5.14 electrons, and dxy + dx²−y² − (dxz + dyz)/2 − dz² is 0.00, with z along the axis of Vzz. These counts move charge from anions to cations, so they compare only between sites with like neighbours, and to about 0.03 electron. A positive imbalance makes Vzz more positive, but uneven p orbitals, which aren't counted, often outweigh it.", "The remaining notes are on the crystal's structure and ground state.", "The crystal's relaxation moved far from the starting structure.", "The magnetic order is undecided, since a rougher run with opposed spins, which are slight within the atomic spheres, ended near or below parallel spins and wasn't followed up.", "Where a spin is spread over several atoms, as here, the gap in r²SCAN+rVV10 was typically about half of HSE06's in our tests."]}, "run_times": {"this_property": ["r²SCAN+rVV10 single point with electric field gradients (26 atoms, 72 k-points, spin-polarised, 800 eV cutoff): 3.7 min on 16 vCPUs (Intel Xeon).", "r²SCAN+rVV10 single point (26 atoms, 72 k-points, spin-polarised): 99 s on 16 vCPUs (Intel Xeon).", "Together these used 85 vCPU-minutes."]}}